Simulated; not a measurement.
{"material": "Hf0.5Zr0.5O2 with Mg on 6.25% of the cation sites and compensating vacancies on 3.12% of the O sites, stress-free", "series": ["Hf0.5Zr0.5O2 with 2 X on cation sites and 2 anion vacancies, in a cell of 32 formula units, stress-free: the element X changes", "Hf0.5Zr0.5O2 with n Mg on cation sites and n anion vacancies, in a cell of 32 formula units, stress-free: the number n changes", "Fluorite oxides with 2 Mg on cation sites and 2 anion vacancies, in a cell of 32 formula units, stress-free: the host changes"], "method": "Plane-wave PAW DFT in our DFT code, with static nuclei, in a neutral periodic cell of 32 formula units, Hf15Zr15Mg2O62. Structures were searched with the learned potential PET-MAD, which also proposed the steps, and relaxed on r²SCAN+rVV10's forces at the k-point (¼, ¼, ¼). Values in r²SCAN, PBEsol and LDA are each relaxed again in that functional, on its own lattice, and HSE06's are single points on the r²SCAN+rVV10 structures. Energies, gaps and charges are taken on four k-points that include Γ, after a search for lower electronic states, which also tries spin in the main method, and in the others if the gap is narrow. A gap is between the last filled and the first empty level there, a defect's included. The smooth cutoff is centred at 570 eV, or 510 eV in HSE06. The cell's edges are free and its angles held, but for the monoclinic phase's own. The polar phase's long axis is a, its polar and spacer layers alternate along b, and its polar axis is c. Space groups are those of the pure oxides. Each phase was tested for a plateau by relaxing its atoms further, towards 0.001 eV/Å, and then its cell if they moved, and any fall of over 0.5 meV per formula unit was kept. The cations are in one fixed quasi-random arrangement. Coordinations are Hoppe's effective ones, with their weighted bond lengths. PET-MAD tried each compensating vacancy or guest anion on each site in turn, separately in each stress-free phase. With several such vacancies that reaches only a few of their arrangements, so a phase's lowest one may lie several to tens of meV per formula unit under the one that is given. The search for the tetragonal phase leans against forms in which Hf and Zr lose their eighth bond, and of two searches for a sevenfold phase, one that keeps it whole is preferred to one that half collapses. Two cells' levels are lined up by the mean electrostatic potential at their O atoms. There is no vibrational, surface or interface energy.", "known_errors": ["The checks against measurements give mean differences, for r²SCAN+rVV10 unless another method is named. Our marks were set beforehand. A value's is in brackets, and changes between compositions or stresses have to be within 50% of their size, with 80% going the right way.", "The polar phase's lattice constants, against measured ones of HfO2 with Ce, Y or Zr and of ZrO2: 0.6% off on 16 values (mark 1%). This met our marks.", "The HSE06 gap, against a film of Hf0.5Zr0.5O2: 6% too high on 1 value (mark 10%). This met our marks.", "The tetragonal phase's energy over the monoclinic's at 0 K, against the heats of that change in hot HfO2 and ZrO2: 28% too high on 2 values (mark 30%); the change is 98% off. This missed our marks.", "Whether the dopants with which one lab found a high remanent polarisation (Y, La, Sr, Ba, Nd, Sm and Er) favour polar over monoclinic HfO2, at 6.25%, more than those with a low one (Al, Ga, In, Mg, Co and Ni): 42 of 42 pairs go the right way. This met our marks. The order within either group wasn't tested.", "Which way HfO2's phases move with more Y, Sr, Ba, Mg or Ce, against experiment: 5 of 6 go the right way. This met our marks. The wrong one is Mg's.", "Other dopants weren't checked, nor the effects of vacancies or strain.", "VASP's r²SCAN+rVV10 differs by 6% on 23 energies (of 36 meV per formula unit on average).", "In undoped crystals, on 33 energies (of 47 meV per formula unit on average), the differences from the RPA are 6% for r²SCAN+rVV10, 33% for r²SCAN, 13% for PBEsol, 35% for LDA and 50% for HSE06.", "A doped cell's stress-free phases are searched twice, the second time harder. So a lower form may remain.", "Another quasi-random arrangement of the dopants changed 84 energies between phases by 24% on average, and 28 meV per formula unit at most."], "energy_over_the_polar_phase_meV_per_formula_unit": {"monoclinic (P2₁/c)": {"r²SCAN+rVV10": -39.7, "r²SCAN": -54.9, "PBEsol": -54.8, "LDA": -42.9, "HSE06": -66.2, "methods_agree_on_the_sign": "yes"}, "antipolar orthorhombic (Pbca)": {"r²SCAN+rVV10": -11.7, "r²SCAN": -8.3, "PBEsol": -9.6, "LDA": -12.0, "HSE06": -5.6, "methods_agree_on_the_sign": "yes"}, "tetragonal (P4₂/nmc)": {"r²SCAN+rVV10": 4.8, "r²SCAN": 7.4, "PBEsol": 3.0, "LDA": -9.2, "HSE06": 6.8, "methods_agree_on_the_sign": "no"}}, "lowest_of_these": {"r²SCAN+rVV10": "monoclinic", "r²SCAN": "monoclinic", "PBEsol": "monoclinic", "LDA": "monoclinic", "HSE06": "monoclinic"}, "r²SCAN+rVV10_over_the_polar_phase_in_two_other_quasi_random_arrangements_searched_once_meV_per_formula_unit": [{"monoclinic": -37.8, "antipolar": -13.9, "tetragonal": 11.1}, {"monoclinic": -36.4, "antipolar": -4.7, "tetragonal": 2.9}], "changes": {"from": "Hf0.5Zr0.5O2, stress-free", "the monoclinic (P2₁/c) phase's energy over the polar phase's, in meV per formula unit": {"r²SCAN+rVV10": -0.8, "r²SCAN": 0.8, "PBEsol": 1.6, "LDA": 1.3, "HSE06": -0.6, "methods_agree_on_the_sign": "too close to tell"}, "the antipolar orthorhombic (Pbca) phase's energy over the polar phase's, in meV per formula unit": {"r²SCAN+rVV10": 5.1, "r²SCAN": 4.7, "PBEsol": 4.4, "LDA": 3.9, "HSE06": 4.9, "methods_agree_on_the_sign": "yes"}, "the tetragonal (P4₂/nmc) phase's energy over the polar phase's, in meV per formula unit": {"r²SCAN+rVV10": -49.1, "r²SCAN": -49.0, "PBEsol": -47.5, "LDA": -48.4, "HSE06": -47.4, "methods_agree_on_the_sign": "yes"}, "the polar phase's gap, in eV": {"r²SCAN+rVV10": -0.34, "r²SCAN": -0.29, "PBEsol": -0.26, "LDA": -0.28, "HSE06": -0.35, "methods_agree_on_the_sign": "yes"}, "the polar phase's last filled and first empty levels, in eV": {"HSE06": [0.05, -0.3]}}, "phases": {"polar orthorhombic (Pca2₁)": {"search": "PET-MAD relaxed 171 starts, of which 170 kept this phase, and r²SCAN+rVV10 refined 14.", "r²SCAN+rVV10": {"a_b_c_A": [5.22, 5.045, 5.078], "volume_per_cation_site_A3": 33.43, "by_element": {"Mg": {"coordination": 5.2, "bond_A": 2.079, "bader_charge_e": 1.77}, "Hf": {"coordination": 6.6, "bond_A": 2.123, "bader_charge_e": 2.72}, "Zr": {"coordination": 6.6, "bond_A": 2.141, "bader_charge_e": 2.69}, "O": {"coordination": 3.4, "bond_A": 2.129, "bader_charge_e": -1.37}}, "mean_anion_shifts_from_fluorite_A": {"tetragonal_along_a": 0.314, "polar_along_c": 0.243, "antipolar_along_c": 0.248}, "rms_shift_from_the_pure_phase_A": 0.15}, "r²SCAN": {"a_b_c_A": [5.236, 5.056, 5.092]}, "PBEsol": {"a_b_c_A": [5.214, 5.04, 5.072]}, "LDA": {"a_b_c_A": [5.167, 5.002, 5.03]}, "gap_eV": {"r²SCAN+rVV10": 4.24, "r²SCAN": 4.29, "PBEsol": 3.77, "LDA": 3.77, "HSE06": 5.37}, "lowest_sites_found": [{"what": "anion vacancy", "bonded_sites": ["Hf", "Mg", "Zr"], "nearest_dopant_A": 2.2, "nearest_vacancy_A": 3.0}, {"what": "anion vacancy", "bonded_sites": ["Hf", "Mg", "Zr"], "nearest_dopant_A": 2.0, "nearest_vacancy_A": 3.0}]}, "monoclinic (P2₁/c)": {"search": "PET-MAD relaxed 171 starts, of which 171 kept this phase, and r²SCAN+rVV10 refined 12.", "r²SCAN+rVV10": {"a_b_c_A": [5.291, 5.124, 5.163], "angles_deg": [90.0, 90.0, 99.2], "volume_per_cation_site_A3": 34.54, "by_element": {"Mg": {"coordination": 5.7, "bond_A": 2.107, "bader_charge_e": 1.77}, "Hf": {"coordination": 6.6, "bond_A": 2.12, "bader_charge_e": 2.71}, "Zr": {"coordination": 6.5, "bond_A": 2.133, "bader_charge_e": 2.68}, "O": {"coordination": 3.4, "bond_A": 2.127, "bader_charge_e": -1.36}}}, "r²SCAN": {"a_b_c_A": [5.308, 5.139, 5.171], "angles_deg": [90.0, 90.0, 99.3]}, "PBEsol": {"a_b_c_A": [5.284, 5.12, 5.162], "angles_deg": [90.0, 90.0, 99.5]}, "LDA": {"a_b_c_A": [5.236, 5.078, 5.124], "angles_deg": [90.0, 90.0, 99.5]}, "gap_eV": {"r²SCAN+rVV10": 4.11, "r²SCAN": 4.15, "PBEsol": 3.65, "LDA": 3.62, "HSE06": 5.24}, "last_filled_and_first_empty_levels'_shifts_from_the_polar_phase_eV": {"HSE06": [-0.04, -0.16]}, "lowest_sites_found": [{"what": "anion vacancy", "bonded_sites": ["Hf", "Mg", "Zr"], "nearest_dopant_A": 2.0, "nearest_vacancy_A": 6.2}, {"what": "anion vacancy", "bonded_sites": ["Hf", "Mg", "Zr"], "nearest_dopant_A": 2.0, "nearest_vacancy_A": 6.2}]}, "antipolar orthorhombic (Pbca)": {"search": "PET-MAD relaxed 171 starts, of which 171 kept this phase, and r²SCAN+rVV10 refined 18.", "r²SCAN+rVV10": {"a_b_c_A": [5.199, 5.016, 5.09], "volume_per_cation_site_A3": 33.19, "by_element": {"Mg": {"coordination": 5.6, "bond_A": 2.114, "bader_charge_e": 1.77}, "Hf": {"coordination": 6.7, "bond_A": 2.126, "bader_charge_e": 2.72}, "Zr": {"coordination": 6.6, "bond_A": 2.142, "bader_charge_e": 2.68}, "O": {"coordination": 3.4, "bond_A": 2.133, "bader_charge_e": -1.36}}}, "r²SCAN": {"a_b_c_A": [5.211, 5.029, 5.104]}, "PBEsol": {"a_b_c_A": [5.193, 5.011, 5.084]}, "LDA": {"a_b_c_A": [5.151, 4.973, 5.042]}, "gap_eV": {"r²SCAN+rVV10": 4.24, "r²SCAN": 4.26, "PBEsol": 3.75, "LDA": 3.75, "HSE06": 5.37}, "last_filled_and_first_empty_levels'_shifts_from_the_polar_phase_eV": {"HSE06": [-0.06, -0.06]}, "lowest_sites_found": [{"what": "anion vacancy", "bonded_sites": ["Mg", "Zr", "Zr"], "nearest_dopant_A": 2.1, "nearest_vacancy_A": 4.7}, {"what": "anion vacancy", "bonded_sites": ["Hf", "Mg", "Zr"], "nearest_dopant_A": 2.0, "nearest_vacancy_A": 4.7}]}, "tetragonal (P4₂/nmc)": {"search": "PET-MAD relaxed 179 starts, of which 179 kept this phase, and r²SCAN+rVV10 refined 15.", "r²SCAN+rVV10": {"a_b_c_A": [5.148, 5.07, 5.065], "volume_per_cation_site_A3": 33.05, "by_element": {"Mg": {"coordination": 5.0, "bond_A": 2.061, "bader_charge_e": 1.77}, "Hf": {"coordination": 6.5, "bond_A": 2.126, "bader_charge_e": 2.73}, "Zr": {"coordination": 6.9, "bond_A": 2.158, "bader_charge_e": 2.69}, "O": {"coordination": 3.4, "bond_A": 2.139, "bader_charge_e": -1.37}}, "rms_shift_from_the_pure_phase_A": 0.23, "share_of_Hf_and_Zr_with_eight_bonds_of_those_that_vacancies_allow": 0.71}, "r²SCAN": {"a_b_c_A": [5.169, 5.089, 5.089]}, "PBEsol": {"a_b_c_A": [5.138, 5.064, 5.06]}, "LDA": {"a_b_c_A": [5.082, 5.022, 5.018]}, "gap_eV": {"r²SCAN+rVV10": 4.67, "r²SCAN": 4.59, "PBEsol": 4.15, "LDA": 4.12, "HSE06": 5.83}, "last_filled_and_first_empty_levels'_shifts_from_the_polar_phase_eV": {"HSE06": [-0.15, 0.3]}, "lowest_sites_found": [{"what": "anion vacancy", "bonded_sites": ["Hf", "Mg", "Zr", "Zr"], "nearest_dopant_A": 2.1, "nearest_vacancy_A": 5.7}, {"what": "anion vacancy", "bonded_sites": ["Hf", "Hf", "Mg", "Zr"], "nearest_dopant_A": 2.1, "nearest_vacancy_A": 5.7}]}, "non-polar orthorhombic (Pbcn)": {"search": "PET-MAD relaxed 331 starts, of which 189 kept this phase, and r²SCAN+rVV10 refined 17.", "not_found": "In r²SCAN+rVV10 it relaxed to a structure nearer to the polar phase. It ended 0.11 Å rms from the pure polar phase, with 0 atoms over 0.7 Å from its sites, and 7% of the way to another variant of it. That end lies at +6.1 meV per formula unit from the polar phase."}}, "r²SCAN+rVV10_structure_of_the_polar_phase": {"cell_A": [[10.44, 0.0, 0.0], [0.0, 10.091, 0.0], [0.0, 0.0, 10.155]], "fractional_positions": {"Mg": "0.0204 0.0410 0.9897; 0.2382 0.4926 0.2672", "Hf": "0.0166 0.0094 0.4937; 0.9847 0.2412 0.7480; 0.0190 0.5017 0.4994; 0.9749 0.7212 0.2593; 0.2677 0.2432 0.5045; 0.2639 0.7370 0.4892; 0.4845 0.2459 0.2517; 0.4843 0.2410 0.7508; 0.5067 0.5104 0.9998; 0.5149 0.5099 0.5004; 0.4758 0.7357 0.2471; 0.7379 0.0124 0.7461; 0.7694 0.2413 0.9983; 0.7673 0.2401 0.4969; 0.7478 0.7402 0.0141", "Zr": "0.9901 0.2427 0.2456; 0.0181 0.5125 0.0046; 0.9935 0.7379 0.7364; 0.2516 0.0163 0.2559; 0.2302 0.0087 0.7545; 0.2659 0.2454 0.0056; 0.2348 0.5061 0.7485; 0.2565 0.7442 0.9963; 0.5188 0.0085 0.9968; 0.5186 0.0089 0.4990; 0.4801 0.7429 0.7466; 0.7420 0.0105 0.2418; 0.7290 0.5003 0.2518; 0.7347 0.5072 0.7565; 0.7620 0.7437 0.5038", "O": "0.1377 0.1199 0.1281; 0.1217 0.1448 0.3763; 0.1329 0.1410 0.6236; 0.1220 0.1611 0.8718; 0.0691 0.4121 0.1751; 0.1828 0.4062 0.4439; 0.0653 0.4103 0.6816; 0.1859 0.4161 0.9347; 0.1045 0.6832 0.1141; 0.1154 0.6363 0.3729; 0.1347 0.6437 0.6195; 0.1143 0.6394 0.8677; 0.1694 0.8985 0.4029; 0.0685 0.9070 0.6637; 0.1471 0.9009 0.9179; 0.3965 0.1033 0.1284; 0.3715 0.1101 0.3798; 0.3862 0.1053 0.6279; 0.3664 0.1057 0.8789; 0.3161 0.3295 0.1858; 0.4359 0.3398 0.4344; 0.3171 0.3369 0.6834; 0.4334 0.3403 0.9289; 0.3769 0.6117 0.1187; 0.3688 0.6055 0.3736; 0.3818 0.6068 0.6215; 0.3635 0.6085 0.8715; 0.3127 0.8476 0.1691; 0.4243 0.8489 0.4161; 0.3150 0.8435 0.6681; 0.4231 0.8491 0.9192; 0.6385 0.1432 0.1232; 0.6214 0.1431 0.3724; 0.6345 0.1465 0.6238; 0.6189 0.1446 0.8736; 0.5623 0.4104 0.1784; 0.6809 0.4083 0.4319; 0.5662 0.4123 0.6849; 0.6833 0.4150 0.9352; 0.6253 0.6398 0.1298; 0.6136 0.6465 0.3770; 0.6344 0.6425 0.6292; 0.6091 0.6467 0.8804; 0.5828 0.8942 0.1655; 0.6832 0.9078 0.4221; 0.5725 0.9073 0.6739; 0.6952 0.9088 0.9233; 0.8896 0.1121 0.1192; 0.8707 0.1037 0.3711; 0.8842 0.1065 0.6196; 0.8682 0.1091 0.8691; 0.8153 0.3367 0.1800; 0.9320 0.3385 0.4264; 0.8148 0.3413 0.6761; 0.9270 0.3538 0.9204; 0.8688 0.5981 0.1310; 0.8641 0.6021 0.3798; 0.8861 0.6037 0.6282; 0.8672 0.6483 0.8834; 0.8506 0.8521 0.1562; 0.9276 0.8414 0.4217; 0.8240 0.8446 0.6801"}}, "run_times": ["one phase's search with PET-MAD, and its r²SCAN+rVV10 relaxations in our DFT code, 15 runs (94 atoms): 1,090 to 2,500 s each on 4 vCPUs (AMD EPYC).", "one phase's search with PET-MAD, and its r²SCAN+rVV10 relaxations in our DFT code, 5 runs (94 atoms): 1,594 to 3,925 s each on 8 vCPUs (AMD EPYC).", "tighter r²SCAN+rVV10 relaxations of the phases in our DFT code, 12 runs (94 atoms): 44 to 153 s each on 8 vCPUs (AMD EPYC, Intel Xeon).", "r²SCAN+rVV10 single points in our DFT code, with a search for lower electronic states and Bader charges (94 atoms): 695 s on 16 vCPUs (AMD EPYC).", "the phases, bands and saddle relaxed again in r²SCAN, in our DFT code, with steps from PET-MAD (94 atoms): 1,178 s on 8 vCPUs (AMD EPYC).", "tighter r²SCAN relaxations of the phases in our DFT code (94 atoms): 289 s on 8 vCPUs (Intel Xeon).", "r²SCAN single points in our DFT code, with a search for lower electronic states (94 atoms): 321 s on 16 vCPUs (AMD EPYC).", "the phases, bands and saddle relaxed again in PBEsol, in our DFT code, with steps from PET-MAD (94 atoms): 1,070 s on 8 vCPUs (AMD EPYC).", "tighter PBEsol relaxations of the phases in our DFT code (94 atoms): 209 s on 8 vCPUs (AMD EPYC).", "PBEsol single points in our DFT code, with a search for lower electronic states (94 atoms): 75 s on 16 vCPUs (AMD EPYC).", "the phases, bands and saddle relaxed again in LDA, in our DFT code, with steps from PET-MAD (94 atoms): 1,358 s on 8 vCPUs (AMD EPYC).", "tighter LDA relaxations of the phases in our DFT code (94 atoms): 149 s on 8 vCPUs (Intel Xeon).", "LDA single points in our DFT code, with a search for lower electronic states (94 atoms): 61 s on 16 vCPUs (AMD EPYC).", "HSE06 single points in our DFT code, with a search for lower electronic states (94 atoms): 66 s on one H200.", "r²SCAN+rVV10 single points in our DFT code, with a search for lower electronic states, 2 runs (94 atoms): 149 to 150 s each on 8 vCPUs (AMD EPYC)."]}